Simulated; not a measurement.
{"formula": "Ba2SiSe3S", "space_group": "P2_1/m", "property": "Seebeck coefficient against doping and temperature", "of": {"carriers": "electrons"}, "method": {"name": "Boltzmann equation at a constant relaxation time, on HSE06's bands with spin–orbit coupling, as our own script fitted them to its levels and r²SCAN's", "program": "The DFT code and BoltzTraP2 26.3.1", "known_error": "In our only tests with gaps over 1 eV in r²SCAN, on three oxides and TiCoSb, whose gaps reach 2.2 eV, it fell short of all 14 measured coefficients, typically by a third. Our checks add no k-points between the lines that a note describes, so a value can occasionally be off by several times what they show, above all where many bands cross near an edge, as in a supercell."}, "notes": ["Each mass is that of one parabolic band with as many electrons and the same conductivity or Seebeck coefficient.", "The values without an axis are for grains of all orientations side by side. In so low a symmetry the axes are the conductivity's principal ones, which are found anew at each doping and temperature.", "While one sign of carrier conducts, the coefficient depends on how the relaxation time changes with energy, and not on its length. The second set of values has scattering in proportion to the density of states, which in doped crystals missed measurements by more, nearly always falling short, and sometimes had the wrong sign.", "Doping only moves the Fermi level in the static crystal's bands, which is crude at 10²¹ per cm³. Phonon drag and polarons are left out, and whether the crystal can be so doped or so heated isn't calculated.", "The remaining notes are on the crystal's structure and ground state.", "The gap in r²SCAN+rVV10 is typically 20 to 30% too narrow, by our tests."], "caution": "Some of these results are doubtful; see the notes after them.", "values": {"net_doping_per_cm3": [1e+18, 1e+19, 1e+20, 1e+21], "seebeck_coefficient_microvolt_per_K": {"300 K": [-508, -313, -142, -48], "600 K": [-610, -412, -223, -90], "900 K": [-673, -475, -282, -123]}, "seebeck_coefficient_with_scattering_by_density_of_states_microvolt_per_K": {"300 K": [-449, -254, -93, 6], "600 K": [-544, -347, -161, -17], "900 K": [-598, -401, -208, -45]}, "seebeck_coefficient_by_axis_microvolt_per_K": {"best conducting": {"300 K": [-513, -318, -145, -28], "600 K": [-605, -407, -215, -69], "900 K": [-659, -461, -267, -106]}, "second": {"300 K": [-498, -304, -140, -57], "600 K": [-613, -416, -229, -95], "900 K": [-679, -481, -288, -124]}, "third": {"300 K": [-524, -326, -136, -85], "600 K": [-622, -425, -239, -135], "900 K": [-709, -511, -321, -166]}}, "conductivity_over_relaxation_time_1e18_per_ohm_m_s": {"300 K": [0.035, 0.35, 3.4, 25], "600 K": [0.032, 0.32, 3.1, 24], "900 K": [0.028, 0.28, 2.7, 22]}, "conductivity_over_relaxation_time_by_axis_1e18_per_ohm_m_s": {"best conducting": {"300 K": [0.054, 0.54, 5.3, 33], "600 K": [0.049, 0.49, 4.7, 31], "900 K": [0.041, 0.41, 4.0, 28]}, "second": {"300 K": [0.042, 0.41, 3.7, 33], "600 K": [0.036, 0.36, 3.5, 31], "900 K": [0.033, 0.33, 3.2, 28]}, "third": {"300 K": [0.011, 0.11, 1.1, 10], "600 K": [0.011, 0.11, 1.0, 11], "900 K": [0.011, 0.11, 1.1, 11]}}, "fermi_level_above_the_conduction_band_bottom_eV": {"300 K": [-0.09, -0.03, 0.06, 0.26], "600 K": [-0.24, -0.12, 0.02, 0.24], "900 K": [-0.41, -0.23, -0.04, 0.21]}, "conductivity_mass_in_electron_masses": {"300 K": [0.79, 0.8, 0.83, 1.1], "600 K": [0.88, 0.88, 0.91, 1.2], "900 K": [1.0, 1.0, 1.0, 1.3]}, "seebeck_mass_in_electron_masses": {"300 K": [1.1, 1.1, 1.2, 1.6], "600 K": [1.2, 1.2, 1.3, 1.6], "900 K": [1.3, 1.3, 1.4, 1.6]}, "highest_power_factor_over_relaxation_time_1e10_W_per_m_K2_s": {"300 K": 6.9, "600 K": 20, "900 K": 34}, "doping_at_that_power_factor_per_cm3": {"300 K": 1e+20, "600 K": 1e+21, "900 K": 8e+20}, "seebeck_coefficient_at_that_power_factor_microvolt_per_K": {"300 K": -128, "600 K": -90, "900 K": -134}, "with_a_coefficient_of_at_least_100_microvolt_per_K": {"highest_power_factor_over_relaxation_time_1e10_W_per_m_K2_s": {"600 K": 19}, "doping_at_that_power_factor_per_cm3": {"600 K": 7e+20}, "seebeck_coefficient_at_that_power_factor_microvolt_per_K": {"600 K": -100}}, "gap_of_these_bands_eV": 3.31}, "structure": {"cell": {"a": 6.8, "b": 7.019, "c": 9.12, "beta": 109.69}, "sites": [["Ba", "2e", 0.1975, 0.25, 0.4131], ["Ba", "2e", 0.2879, 0.25, 0.9593], ["Si", "2e", 0.6997, 0.25, 0.791], ["Se", "2e", 0.9063, 0.25, 0.6395], ["Se", "4f", 0.4849, 0.505, 0.7239], ["S", "2e", 0.8578, 0.25, 0.036]], "relaxed_in": "r²SCAN+rVV10", "starting_structure": "a calculated one, made by putting other elements into a structure from the Materials Project or the Crystallography Open Database and relaxing it with the learned potential PET-OMat"}, "ground_state": {"method": "r²SCAN+rVV10", "program": "dft", "energy_above_hull_meV_per_atom": 27, "magnetic_order": "none"}, "notes_on_the_results": {"notes": ["The bands are r²SCAN's, corrected by a fit to HSE06's own levels at 36 k-points. Near the edges the fit misses a point that is left out of it by about 3 meV, on average.", "The bands have a gap of 3.31 eV, against a gap of 2.88 eV in r²SCAN with spin–orbit coupling.", "Within 0.3 eV of their bottom, the conduction bands have minima at the zone-boundary point k = (0.5, 0, 0) (one valley), at a point near k = (0.5, 0.35, 0) (2 valleys, 0.23 eV higher), at a point near k = (0.3, 0, 0.08) (2 valleys, 0.26 eV higher) and at a point near k = (0.42, 0.18, 0) (2 valleys, 0.29 eV higher). Here k is in the reciprocal axes of the conventional cell. Valleys with a barrier of under 15 meV between them count as one. Where two bands cross, the interpolation can make the crossing look like a valley.", "The sums count the calculated bands' states within 1.2 eV of the band edges, with BoltzTraP2's limit on the Fermi function's argument (fd._FD_XMAX) set to 60. For the second set, our script finds the mean squared velocity at each energy in bins of 0.005 meV, on up to eight randomly shifted k-meshes.", "BoltzTraP2 interpolated the bands from 2,560 k-points that symmetry leaves distinct, and misses further points near the edges by about 1 meV. The crystal's lattice planes lie up to 8.6 Å apart, so each k-point near a band edge was put on a line of 16 across the zone, at right angles to those planes. As a check, the sums were repeated with lines of half as many, and with a Fourier series that is smoother from one line to the next, each time with other random shifts. That changes the given tables of Seebeck coefficients and conductivities by 1% or less, with a coefficient's size taken as at least 86 μV/K and at most 500.", "The highest power factor is sought among the dopings of 10¹⁷ to 10²¹ per cm³ that give the coefficient the carriers' own sign, and leave the Fermi level within 0.5 eV of the gap. At 600 K it is still rising at one of those limits. At 600 K its coefficient is under 100 μV/K in size, so the carriers' own conduction of heat would leave a poor thermoelectric."]}, "run_times": {"this_property": ["r²SCAN single point, 2 runs (14 atoms): 11 s (24 k-points) and 24 s (96 k-points) on 4 vCPUs (AMD EPYC).", "r²SCAN single point with band energies (14 atoms, 24 k-points, bands at 85 k-points): 15 s on 16 vCPUs (AMD EPYC).", "r²SCAN single point with band energies, 3 runs (14 atoms, 24 k-points): from 15 s (bands at 10 k-points) to 23 s (bands at 24 k-points) on 4 vCPUs (AMD EPYC), summing to 57 s.", "r²SCAN+SOC single point with band energies, 8 runs (14 atoms, 24 k-points): from 15 s (bands at 6 k-points) to 71 s (bands at 84 k-points) on 16 vCPUs (AMD EPYC), summing to 6.1 min.", "Gaussian-process model of a hybrid's correction to the bands, 3 runs: 3 s each on 4 vCPUs (AMD EPYC), summing to 9 s.", "HSE06+SOC single point with band energies, 3 runs (14 atoms, 12 k-points, light settings): from 70 s (bands at 9 k-points) to 80 s (bands at 12 k-points) on 32 vCPUs, summing to 3.8 min.", "r²SCAN+SOC single point with band energies, 24 runs (14 atoms, 24 k-points): from 55 s (bands at 91 k-points) to 4.2 min (bands at 90 k-points) on 16 vCPUs (Intel Xeon), summing to 57 min.", "BoltzTraP2, band interpolation and Boltzmann transport, 3 runs (14 atoms, 16 bands): from 65 s (1,288 irreducible k-points) to 2.4 min (2,560 irreducible k-points) on 4 vCPUs (AMD EPYC), summing to 4.7 min.", "BoltzTraP2, band interpolation and search for valleys (14 atoms, 16 bands, 390 irreducible k-points): 13 s on 4 vCPUs (AMD EPYC).", "Together these used 19 vCPU-hours."]}}